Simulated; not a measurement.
{"formula": "PbS", "space_group": "Fm-3m", "property": "infrared spectrum", "method": {"name": "r²SCAN+rVV10, from the harmonic vibrations at Γ and the Born charges, with the response to a field in r²SCAN", "program": "dft", "known_error": "In our tests of r²SCAN on 200 measured infrared and Raman lines of 41 crystals, half of the frequencies were within 1.6% and nine in ten within 7%, soft ones worst, but no intensity was compared with a measurement."}, "notes": ["By symmetry, the optical modes are T1u, seen in infrared spectra alone.", "The lines are at their harmonic, transverse frequencies. Stability away from Γ wasn't calculated. Intensities are areas, averaged over directions and for a mole of the formula as it's written. A relative one has the largest as 100. Only the main shares of the kinetic energy are given.", "The remaining notes are on the crystal's structure and ground state.", "The ground state's two gaps alone don't show whether spin–orbit coupling has inverted the bands.", "Without spin–orbit coupling, the gap in r²SCAN+rVV10 of a compound of Pb, Bi or Po can be far wider than the real one, as it is in PbTe and Bi₂Te₃.", "With spin–orbit coupling a gap in r²SCAN+rVV10 is usually too narrow, unless the bands are inverted, so it needn't be nearer the real one than the gap without."], "caution": "Some of these results are doubtful; see the notes after them.", "values": {"infrared_active_lines": 1, "strongest_line_cm-1": 61, "its_intensity_km_per_mol": 2102, "total_intensity_km_per_mol": 2102, "highest_polar_longitudinal_frequency_cm-1": 225, "lines": [{"frequency_cm-1": 61, "symmetry": "T1u", "relative_intensity": 100, "raman_active": false, "kinetic_energy": "S 87%"}]}, "measured": ["The measured highest zone-centre phonon that isn't an LO mode is 65 cm⁻¹, at 300 K (quoted by Zhang et al., Physical Review B, 2009).", "A measured frequency includes anharmonicity, which a harmonic one leaves out, and a mode that the measurement doesn't see can lie higher.", "Measured: zone-centre LO phonon 212 cm⁻¹ (cubic).", "Measured: zone-centre LO phonon 212 cm⁻¹ (NaCl type, 300 K).", "Measured: zone-centre LO phonon 214 cm⁻¹."], "structure": {"cell": {"a": 5.941}, "sites": [["Pb", "4a", 0, 0, 0], ["S", "4b", 0.5, 0.5, 0.5]], "relaxed_in": "r²SCAN+rVV10", "starting_structure": "a measured one from the Crystallography Open Database"}, "ground_state": {"method": "r²SCAN+rVV10", "program": "dft", "energy_above_hull_meV_per_atom": 0, "magnetic_order": "none"}, "notes_on_the_results": {"notes": ["The Born charges, as means over directions and each element's atoms, are 4.47 for Pb and −4.47 for S. A flat surface's strongest phonon polariton, at which the permittivity is −1, lies at 218 cm⁻¹.", "Spin–orbit coupling more than halves the gap in r²SCAN+rVV10, so these values, which leave it out, may be far off."]}, "run_times": {"this_property": ["r²SCAN+rVV10 finite-difference Γ-point phonons with their ground state (2 atoms, 9×9×9 k-mesh): 15 s on 4 vCPUs (Intel Xeon).", "r²SCAN+rVV10 finite-difference Γ-point phonons with their ground state (2 atoms, 14×14×14 k-mesh): 6 s on 16 vCPUs (Intel Xeon).", "r²SCAN DFPT permittivity and Born charges with their ground state (2 atoms, 9×9×9 k-mesh, 12×12×12 k-mesh for the field's response in a reduced basis): 71 s on 4 vCPUs (Intel Xeon).", "Together these used 7.3 vCPU-minutes."]}}